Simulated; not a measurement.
{"formula": "Sc6GeC2S3", "space_group": "C2/m", "property": "plasma frequency and Fermi velocity", "method": {"name": "r²SCAN", "program": "The DFT code and BoltzTraP2 26.3.1", "known_error": "In our tests on 28 metals, its plasma frequencies missed the measured ones by 13% in the median and were mostly too high, most of all in the magnets Fe and FeSn, at 1.7 and 2.6 times the measured."}, "notes": ["BoltzTraP2 interpolated the bands from 791 irreducible k-points. The sums over the Fermi surface are at 300 K, without spin–orbit coupling. The plasma frequency is Drude's, unscreened. All electrons are taken to have one mean free path λ, which isn't calculated. Correlations that make electrons heavier are left out."], "values": {"plasma_frequency_eV": 2.12, "rms_fermi_velocity_1e5_m_per_s": 4.95, "resistivity_times_mean_free_path_1e-16_ohm_m2": 55.9, "lowest_plasma_frequency_eV": 1.87, "highest_plasma_frequency_eV": 2.47, "resistivity_times_mean_free_path_along_best_axis_1e-16_ohm_m2": 38.3, "resistivity_times_mean_free_path_along_worst_axis_1e-16_ohm_m2": 75.4}, "structure": {"cell": {"a": 15.865, "b": 3.529, "c": 7.379, "beta": 103.94}, "sites": [["Sc", "4i", 0.1715, 0, 0.1244], ["Sc", "4i", 0.1788, 0, 0.5622], ["Sc", "4i", 0.4825, 0, 0.7343], ["Ge", "2a", 0, 0, 0], ["C", "4i", 0.3285, 0, 0.6571], ["S", "2c", 0, 0, 0.5], ["S", "4i", 0.3356, 0, 0.1694]], "relaxed_in": "r²SCAN", "starting_structure": "a calculated one from the Alexandria database"}, "ground_state": {"method": "r²SCAN", "program": "dft", "energy_above_hull_meV_per_atom": 69, "magnetic_order": "none"}, "notes_on_the_results": {"notes": ["The plasma frequency is 2.47 eV along b, 1.96 at 6° from a and 1.87 at 6° from the normal to the ab plane, with a root mean square of 2.12. On their own k-mesh, these sums have 0.12 states per eV and atom at the Fermi level.", "The resistivity times λ is 38.3 × 10⁻¹⁶ Ω m² along b, 70.1 at 19° from c and 75.4 at 19° from the normal to the bc plane, with a harmonic mean of 55.9."]}, "run_times": {"this_property": ["r²SCAN single point with band energies, 5 runs (12 atoms, 240 k-points): from 9 s (bands at 320 k-points) to 24 s (bands at 791 k-points) on 16 vCPUs (AMD EPYC), summing to 70 s.", "BoltzTraP2, band interpolation and Boltzmann transport, 3 runs (12 atoms, 5 bands): from 4 s (109 irreducible k-points) to 4 s (791 irreducible k-points) on 4 vCPUs, summing to 12 s.", "Together these used 19 vCPU-minutes."]}}